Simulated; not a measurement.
{"formula": "Ba2InSn", "space_group": "P2_1/m", "property": "surface energy and band edges", "of": {"face": "(0 0 1)", "termination": "Ba, with In at 1.41 Å beneath it as cut"}, "method": {"name": "r²SCAN on a slab, with HSE06 for the band edges that are marked so", "program": "dft", "known_error": "Magnets with a gap are untested, and on ten faces of other crystals ionisation energies were on average 0.8 eV too low in r²SCAN and 0.4 eV off in HSE06, and up to 1.7 and 1.1 too low."}, "notes": ["The slab was started in the crystal's magnetic order, and no other was tried at the face.", "The cut breaks 5.9 Ba–Sn (3.76 Å) bonds per nm², besides 11.9 Ba–Ba (4.29 to 4.65 Å) and 11.9 Ba–In (3.67 Å) contacts, for the two new faces together.", "The slab's atoms weren't shaken in DFT, so any distortion that orders the orbitals at the face may have been missed. In our tests with a U on six faces whose ions have a choice of orbitals, shaking lowered two surface energies, by 12 and 23%.", "The slab is bare and stoichiometric. A learned potential (PET-OMat) chose its cut and starting positions, from which r²SCAN relaxed it, with its middle held. A reconstruction may have been missed.", "The values leave out spin–orbit coupling.", "The remaining notes are on the crystal's structure and ground state.", "r²SCAN can choose the wrong magnetic order, or give one to a crystal that really has none."], "caution": "The crystal's structure or ground state is in some doubt; see the notes after the results.", "structure": {"cell": {"a": 7.024, "b": 4.8, "c": 10.197, "beta": 107.7}, "sites": [["Ba", "2e", 0.2026, 0.25, 0.43], ["Ba", "2e", 0.7104, 0.25, 0.9314], ["In", "2e", 0.6434, 0.25, 0.2849], ["Sn", "2e", 0.1462, 0.25, 0.7853]], "relaxed_in": "r²SCAN", "starting_structure": "a calculated one from the Alexandria database", "slab": {"atoms": 24, "thickness_A": 29.1, "surface_cell": {"a": 4.8, "b": 7.02, "gamma": 90.0}}}, "values": {"surface_energy_J_per_m2": 0.58, "ionisation_energy_eV": 1.87, "electron_affinity_eV": 1.66, "ionisation_energy_hse06_eV": 1.89, "electron_affinity_hse06_eV": 1.62, "gap_at_face_eV": 0.21, "tensile_surface_stress_averaged_over_directions_N_per_m": 0.4, "outer_atoms_move_out_from_slab_middle_A": {"Ba": -0.25}}, "ground_state": {"method": "r²SCAN", "program": "dft", "energy_above_hull_meV_per_atom": 17, "magnetic_order": "antiferromagnetic"}, "notes_on_the_results": {"notes": ["Another cut of this face gives 0.64 J/m².", "The remaining notes are on the crystal's structure and ground state.", "In r²SCAN, a gap as narrow as this crystal's is often half the real one, or less."]}, "run_times": {"this_property": ["The learned potential PET-OMat, first guess at the structure, which DFT may not use (8 atoms): 9 s on 4 vCPUs (Intel Xeon).", "The learned potential PET-OMat, screening and relaxations of candidate slabs, 3 runs (at most 96 atoms): from 32 s (1 face) to 2.1 min (14 faces) on 16 vCPUs (AMD EPYC), summing to 3.4 min.", "r²SCAN relaxation in a fixed cell, 10 runs (spin-polarised, cell with vacuum): from 25 s (16 atoms, 15 k-points, 4 steps) to 1.7 min (24 atoms, 15 k-points, 4 steps) on 16 vCPUs, summing to 9.2 min.", "r²SCAN single point, 12 runs (spin-polarised): from 14 s (8 atoms, 108 k-points) to 86 s (16 atoms, 24 k-points, cell with vacuum) on 16 vCPUs, summing to 9.0 min.", "r²SCAN single point, 6 runs (spin-polarised): from 76 s (8 atoms, 96 k-points) to 2.2 min (16 atoms, 12 k-points, cell with vacuum) on 4 vCPUs (Intel Xeon), summing to 9.8 min.", "r²SCAN single point with band energies, 4 runs (24 atoms, spin-polarised, cell with vacuum): from 82 s to 1.9 min (both of those: 18 k-points, bands at 18 k-points) on 16 vCPUs (AMD EPYC), summing to 6.3 min.", "r²SCAN single point with band energies, 2 runs (8 atoms, bands at 1 k-point, spin-polarised): 42 s (30 k-points) and 68 s (60 k-points) on 4 vCPUs (Intel Xeon).", "HSE06 single point with band energies, 3 runs (8 atoms, 30 k-points, spin-polarised): from 34 s (bands at 6 k-points) to 71 s (bands at 14 k-points) on 16 vCPUs, summing to 2.5 min.", "HSE06 single point, 5 runs (16 atoms, spin-polarised, cell with vacuum): from 98 s to 2.2 min (both of those: 12 k-points) on 16 vCPUs, summing to 9.2 min.", "Together these used 11 vCPU-hours.", "These runs were for 5 cuts of its faces together."]}}